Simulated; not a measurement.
{"formula": "InNbF6", "space_group": "Fm-3m", "property": "surface energy and band edges", "of": {"face": "(1 1 0)", "termination": "2 F, with InNbF2 at 1.35 Å beneath it as cut"}, "method": {"name": "r²SCAN on a slab, with HSE06 for the band edges that are marked so", "program": "dft", "known_error": "In our tests on ten faces, ionisation energies were on average 0.4 eV off in HSE06 and 0.8 in r²SCAN, and up to 1.1 and 1.7 too low (MgO), and seven faces' affinities 0.3 and 0.4 eV off on average, and up to 0.9 and 1.2; the surface energy is untested."}, "notes": ["The band edges are the crystal's own, and leave out the face's states in the gap.", "The cut breaks 6.5 In–F (2.77 Å) bonds per nm², for the two new faces together.", "The slab is bare and stoichiometric. A learned potential (PET-OMat) chose its cut and starting positions, from which r²SCAN relaxed it, with its middle held. A reconstruction may have been missed.", "The remaining notes are on the crystal's structure and ground state.", "The gap of a halide in r²SCAN is typically 25 to 35% too narrow, by our tests."], "caution": "Some of these results are doubtful; see the notes after them.", "values": {"surface_energy_J_per_m2": 0.069, "ionisation_energy_eV": 7.47, "electron_affinity_eV": 4.3, "ionisation_energy_hse06_eV": 7.84, "electron_affinity_hse06_eV": 3.91, "gap_at_face_eV": 2.68, "filled_surface_states_above_valence_top_eV": 0.5, "tensile_surface_stress_averaged_over_directions_N_per_m": 0.3, "outer_atoms_move_out_from_slab_middle_A": {"F": -0.21}}, "structure": {"cell": {"a": 9.357}, "sites": [["In", "4a", 0, 0, 0], ["Nb", "4b", 0.5, 0.5, 0.5], ["F", "24e", 0.2963, 0, 0]], "relaxed_in": "r²SCAN", "starting_structure": "a calculated one from the Alexandria database", "slab": {"atoms": 48, "thickness_A": 19.8, "surface_cell": {"a": 6.62, "b": 9.36, "gamma": 90.0}}}, "ground_state": {"method": "r²SCAN", "program": "dft", "energy_above_hull_meV_per_atom": 32, "magnetic_order": "none"}, "notes_on_the_results": {"notes": ["The face is weakly bound and r²SCAN lacks long-range dispersion forces, so its surface energy may be too low.", "The remaining notes are on the crystal's structure and ground state.", "The crystal lies 32 meV per atom above another structure of this formula, one from our own calculations in space group P2/c."]}, "run_times": {"this_property": ["The learned potential PET-OMat, first guess at the structure, which DFT may not use (8 atoms): 7 s on 4 vCPUs (AMD EPYC).", "The learned potential PET-OMat, screening and relaxations of candidate slabs, 3 runs (at most 128 atoms): from 1.8 min (1 face) to 6.1 min (9 faces) on 16 vCPUs, summing to 9.8 min.", "r²SCAN relaxation in a fixed cell, 5 runs (cell with vacuum): from 14 s (24 atoms, 9 k-points, 5 steps) to 75 s (48 atoms, 6 k-points, 11 steps) on 16 vCPUs (Intel Xeon), summing to 3.0 min.", "r²SCAN single point, 7 runs: from 17 s (8 atoms, 96 k-points) to 1.7 min (32 atoms, 12 k-points, cell with vacuum) on 4 vCPUs (Intel Xeon), summing to 4.5 min.", "r²SCAN single point, 3 runs (cell with vacuum): from 14 s (48 atoms, 12 k-points) to 27 s (40 atoms, 16 k-points) on 16 vCPUs, summing to 56 s.", "r²SCAN single point with band energies, 2 runs (cell with vacuum): 15 s (40 atoms, 16 k-points, bands at 10 k-points) and 25 s (48 atoms, 12 k-points, bands at 14 k-points) on 16 vCPUs (AMD EPYC).", "r²SCAN single point with band energies, 2 runs (8 atoms, bands at 1 k-point): 8 s (3×3×3 k-mesh) and 9 s (4×4×4 k-mesh) on 4 vCPUs (Intel Xeon).", "HSE06 single point with band energies (8 atoms, 3×3×3 k-mesh, bands at 1 k-point): 7 s on 16 vCPUs (Intel Xeon).", "HSE06 single point, 2 runs (4 k-points, cell with vacuum): 13 s (24 atoms) and 54 s (32 atoms) on 16 vCPUs.", "Together these used 4.5 vCPU-hours.", "These runs were for 3 cuts of its faces together."]}}